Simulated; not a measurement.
{"formula": "Ag5SbO4", "space_group": "C2/m", "property": "band gap", "method": {"name": "HSE06, without phonons or spin–orbit coupling, but for the values that name the coupling", "program": "dft", "known_error": "In our tests HSE06 closed several narrow gaps, of up to 0.3 eV, and an optical one of 0.75 eV. A zero can also be false where the real crystal has a lower symmetry."}, "notes": ["The calculation keeps the crystal's symmetry, so it could miss a gap that needs orbitals or charges to order, or atoms to pair."], "structure": {"cell": {"a": 13.244, "b": 3.09, "c": 7.082, "beta": 101.91}, "sites": [["Ag", "2a", 0, 0, 0], ["Ag", "4i", 0.3171, 0, 0.7185], ["Ag", "4i", 0.3239, 0, 0.1195], ["Sb", "2c", 0, 0, 0.5], ["O", "4i", 0.1475, 0, 0.5192], ["O", "4i", 0.4878, 0, 0.3052]], "relaxed_in": "r²SCAN", "starting_structure": "a calculated one from the Alexandria database"}, "values": {"band_gap_eV": 0.0, "band_gap_with_spin_orbit_eV": 0.0}, "ground_state": {"method": "r²SCAN", "program": "dft", "energy_above_hull_meV_per_atom": 77, "band_gap_eV": 0.0, "band_gap_with_spin_orbit_eV": 0.0, "magnetic_order": "none"}, "notes_on_the_results": {"notes": ["When HSE06 is made self-consistent with spin–orbit coupling, there is still no gap."]}, "run_times": {"this_property": ["HSE06 single point with band energies (10 atoms, 120 k-points, bands at 8 k-points): 27 s on 16 vCPUs (AMD EPYC).", "HSE06 single point (10 atoms, 120 k-points): 21 s on 16 vCPUs (AMD EPYC).", "r²SCAN+SOC single point with band energies (10 atoms, 192 k-points, with a search for the band edges over many further k-points): 28 s on 16 vCPUs (AMD EPYC).", "HSE06+SOC single point with band energies (10 atoms, 120 k-points, bands at 3 k-points): 2.9 min on 32 vCPUs (AMD EPYC).", "Together these used 1.9 vCPU-hours."]}}